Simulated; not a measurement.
{"formula": "CoAs3", "space_group": "Im-3", "property": "point defect", "of": {"defect": "O on As's site"}, "method": {"name": "DD-RSH-CAM supercell at one k-point, with the atoms held where r²SCAN left them after a search in PBEsol, and corrected for its size", "program": "VASP 6.6.1, with our DFT code for the band gap and the permittivities, and pydefect 0.10.1 for the correction", "known_error": "Seventeen donors' levels were 0.19 eV from measured ones on average, but the six deeper than 0.1 eV were 0.4 off and the worst 1.7."}, "notes": ["Charges from +1 to −3 were calculated, in a supercell of 64 atoms whose images lie 11.6 Å apart. There, at one mean-value k-point, away from Γ, VASP relaxed 19 defect structures with PBEsol, and then, with r²SCAN, the best at each charge that the defect held. A relaxation stops, often at its first step in the second functional, once it is predicted to gain under 4 meV more in the first or 8 meV in the second, and that gain is counted. One that runs out of steps may have up to 50 meV left. The size correction (after Kumagai and Oba) uses a static permittivity of 24, from our DFT code's perturbation theory with r²SCAN. That functional gives this crystal a direct gap of only 0.18 eV, so the permittivity is a rough one, from a coarse k-mesh that avoids the points of high symmetry.", "VASP then ran DD-RSH-CAM on four of the defect's structures and on the perfect cell, with the atoms held. Those are the states that were stable in r²SCAN or might become so, and the hybrid hasn't tested any other charge. The valence-band top is the perfect cell's highest level, moved by r²SCAN's step from its k-point to the true top, and the gap of 0.4 eV is DD-RSH-CAM's by our DFT code. DD-RSH-CAM's share of exact exchange falls from 100% at short range to 4% at long range, which is the inverse of the crystal's electronic permittivity, and is half way between at 0.4 Å. Where a band edge is made of d levels whose shell isn't full, DD-RSH-CAM's gap can be far too wide: by 1 to 3 eV in the monoxides from MnO to NiO (Liu et al., 2020, J. Phys.: Condens. Matter 32, 015502). In our tests it is 0.7 eV too wide in TiO₂, whose shell is empty, and in LiCoO₂, whose cobalt has no moment, it is 6.5 eV where HSE06 gives 4.2.", "Only the nearest neighbours are listed, so longer bonds may be left out."], "caution": "Some of these results are doubtful; see the notes after them.", "values": {"host_band_gap_eV": 0.35, "stable_charges": null, "transition_levels": [{"charges": "0/-1", "above_valence_band_eV": null, "below_conduction_band_eV": null}]}, "structure": {"cell": {"a": 8.2}, "sites": [["Co", "8c", 0.25, 0.25, 0.25], ["As", "24g", 0, 0.1507, 0.3417]], "relaxed_in": "r²SCAN", "starting_structure": "a measured one from the Crystallography Open Database"}, "ground_state": {"method": "r²SCAN", "program": "our DFT code", "energy_above_hull_meV_per_atom": 0, "magnetic_order": "none"}, "notes_on_the_results": {"notes": ["Those differ slightly, which adds to the error of any difference between the runs, and can by itself fail a check.", "A charge of −2 isn't counted, since its last carriers may belong to the host, and stay near the defect only in so small a cell. But it may be a real state of the defect.", "As the Fermi level rises through the gap, the defect's charge seems to go from 0 to −1, then −2. (0/−1) isn't settled: at a charge of 0, a further hole may well be held like the one before it, but this method can't show by how much. (−1/−2) isn't settled: at a charge of −1, a further hole may well be held like the one before it, but this method can't show by how much. It isn't known whether the defect can turn positive.", "Counting from the valence-band top, the study from r²SCAN's energies, in HSE06's gap of 0.6 eV, has (0/−1) at 0.45 eV. That puts (0/−1) 0.16 eV below HSE06's conduction-band bottom.", "At a charge of −2, with one unpaired electron, it has 1 As at 1.83 Å and 2 Co at 2.26 to 2.29 Å, where As had 2 Co at 2.33 Å and 2 As at 2.47 to 2.60 Å (of which 1 As is now 3.29 Å away), and lies 0.6 Å off the site.", "At a charge of −1, DD-RSH-CAM leaves a force of 1.3 eV/Å, net of any in the perfect cell, on an atom of a localised state that misses being stable by 0.27 eV, so that state might gain up to some tenths of an eV by relaxing.", "At a charge of −2 the host's own atoms have taken moments in the hybrid, which the runs without spin lack. That can make it far too stable, so these levels and energies can't be trusted. This method has missed carriers that trap themselves on low-spin Co in its oxides, so it may miss one on Co here, and a level near a band edge may in truth be deeper. At a charge of −1 the extra electrons spread widely from each of the search's usual starting structures that settled in PBEsol, whose conduction band lies too low. So four distorted starting structures were relaxed again at a k-point where that band lies 0.15 eV higher. The lowest structure that kept those electrons localised gave no such state back at the usual k-point, with its atoms held. A DX centre isn't ruled out.", "These further numbers aren't settled. By DD-RSH-CAM's own states, at +1, 0, −1 and −2, (0/−1) lies 0.69 eV inside the valence band, and (−1/−2) lies 0.26 eV inside the valence band. The energy of so spread a hole depends on the cell. At its one k-point, the perfect crystal's highest filled level lies 0.98 eV below the valence-band top, and the hole gains up to 0.09 eV by exchange with itself.", "The remaining notes are on the crystal's structure and ground state.", "In r²SCAN, a gap as narrow as this crystal's is often half the real one, or less."]}, "run_times": {"this_property": ["Our DFT code, r²SCAN DFPT permittivity and Born charges with their ground state (16 atoms, 6×6×6 k-mesh, 13×13×13 k-mesh for the density and further k-points of its own for the field's response): 7 s on one H100 GPU.", "Our DFT code, RPA@r²SCAN dielectric matrix at one q-point with its ground state, with its SCF unconverged, 3 runs (16 atoms, 2 k-points, 1,150 empty bands, 150 eV screening cutoff): 7 to 28 s each on 16 vCPUs, summing to 54 s.", "Our DFT code, DD-RSH-CAM single point (16 atoms, 4×4×4 k-mesh): 87 s on 16 vCPUs (Intel Xeon).", "Our DFT code, DD-RSH-CAM's screened stand-in single point with band energies, 2 runs (16 atoms, 4×4×4 k-mesh): 1.9 min (bands at 1 k-point) and 3.1 min (bands at 2 k-points) on 16 vCPUs (Intel Xeon).", "Our DFT code, r²SCAN single point (16 atoms, 32 k-points): 14 s on 4 vCPUs (Intel Xeon Platinum 8175M).", "Our DFT code, HSE06 single point with band energies, 2 runs (16 atoms, 4×4×4 k-mesh): 55 s (bands at 2 k-points) and 2.3 min (bands at 1 k-point) on 16 vCPUs.", "Our DFT code, r²SCAN single point with band energies (16 atoms, 4×4×4 k-mesh, bands at 4 k-points): 8 s on 4 vCPUs (Intel Xeon 6975P-C).", "Our DFT code, r²SCAN DFPT permittivity and Born charges with their ground state (16 atoms, 3×3×3 k-mesh): 26 min on 4 vCPUs (Intel Xeon 6975P-C).", "Our DFT code, r²SCAN DFPT Γ-point phonons with their ground state (16 atoms, 3×3×3 k-mesh): 93 min on 4 vCPUs (Intel Xeon Platinum 8124M).", "pydefect, finite-size charge corrections, 26 runs: 2 to 3 s each on 4 vCPUs, summing to 69 s.", "Its runs, timed or not, include those on the perfect crystal, and the semilocal search for the defect's structures."]}}